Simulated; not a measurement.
{"material": "amorphous Si₅₂B₃₄Mg₁₄ oxide", "family": "silicate glasses and oxynitrides", "design": {"base": "Si", "second": "B", "second_percent": 34, "third": "Mg", "third_percent": 14, "fourth": null, "fourth_percent": 0, "nitrogen": 0}, "nominal_atomic_percent": {"B": 12.64, "Mg": 5.2, "O": 62.83, "Si": 19.33}, "method": "One cell of this glass, which learned potentials quenched from the melt and DFT then relaxed. One cell's values scatter about the glass's. Springs kept the hot anions from pairing. So fast a quench leaves more disorder than a real glass has, and the composition may really crystallise or unmix. VASP then calculated the cells in r²SCAN+rVV10 at one k-point, without spin. A cell counts as relaxed if no force is over 0.15 eV/Å. A learned potential proposes how the ions follow a strain or a field, and directions in which it slides are pinned. That can leave one cell's modulus a fifth too high. The moduli are Voigt's averages, an upper bound. Neighbours are counted within 1.32 times the cation's usual distance to its three nearest anions, and their means are over the cations. The mean bond length averages each kind of bond's median. The formation energy is from the elements' crystals and molecules, whose runs had their own cutoff and k-meshes, with no correction. The electrons' responses are plain r²SCAN's. The spectrum is of independent electrons on a finer mesh, with the empty bands raised by HSE06's shift. Tauc's line is fitted where α is 30,000 to 200,000 per cm, and no gap is given where it ends well below the cells' lowest transitions. The index is at 633 nm, from ε∞ in a finite field, with that spectrum's dispersion.", "check_against_measurements": {"summary": "Against measurements on dense films and bulk glasses of oxides and oxynitrides, this method's mean error, and its root-mean-square error in a change, were: density 1% low and 5% (45 cases); Young's modulus 18% low and 21% (29 cases); index 1% high and 3% (34 cases); dielectric constant κ 3% low and 37% (76 cases); Tauc gap 13% low and 23% (31 cases, and 1 with no value). Over amorphous materials of all sorts, they were 1% high and 2% for 50 bond lengths, and 1% high and 13% for 53 coordination numbers. No formation energy or thermal conductivity was compared.", "properties": {"density": {"bar": "met", "least_change_taken_as_resolved": "12%"}, "Young's modulus": {"bar": "missed, with an error in a change of 21% (23% among films), against a bar of 11% and 64% for predicting no change", "least_change_taken_as_resolved": "26%"}, "refractive index": {"bar": "missed, with an error in a change of 4.1% among films, against a bar of 3.5% and 19% for predicting no change", "least_change_taken_as_resolved": "7%"}, "dielectric constant κ": {"bar": "missed, with an error in a change of 37% (45% among films), against a bar of 15% and 90% for predicting no change", "least_change_taken_as_resolved": "57%"}, "Tauc gap": {"bar": "missed, with an error in a change of 23%, against a bar of 9% and 39% for predicting no change", "least_change_taken_as_resolved": "26%"}, "mean bond length": {"bar": "missed, with an error in a change of 2.7% among films, against a bar of 2% and 22% for predicting no change", "least_change_taken_as_resolved": "4%"}, "mean coordination number": {"bar": "missed, with an error in a change of 13% (15% among films), against a bar of 10% and 69% for predicting no change", "least_change_taken_as_resolved": "17%"}}}, "atoms_in_the_cell": {"B": 12, "Mg": 5, "O": 61, "Si": 19}, "density_g_per_cm3": 2.273, "youngs_modulus_gpa": 64.156, "mean_coordination": 3.75, "mean_bond_length_angstrom": 1.628, "formation_energy_ev_per_atom": -2.815, "static_dielectric_constant": 4.395, "refractive_index": 1.503, "tauc_gap_ev": 7.034, "bulk_modulus_gpa": 42.983, "shear_modulus_gpa": 25.637, "electronic_dielectric_constant": 2.234, "hse06_gap_between_levels_at_gamma_ev": 5.864, "failures": [], "structure_from_the_learned_potential": {"cubic_cell_side_angstrom": 10.9, "positions_angstrom": {"B": [[7.583, 5.885, 6.942], [4.866, 1.775, 5.242], [3.845, 0.39, 1.66], [8.049, 2.911, 0.307], [0.837, 2.364, 6.2], [2.588, 9.777, 7.087], [7.694, 2.835, 2.681], [0.786, 7.559, 0.531], [6.551, 9.325, 4.54], [9.543, 6.843, 5.459], [8.305, 7.315, 8.92], [4.823, 8.052, 3.121]], "Mg": [[10.803, 8.248, 3.316], [0.893, 0.572, 8.848], [3.359, 2.994, 9.115], [10.705, 10.258, 6.421], [5.466, 2.246, 0.114]], "O": [[8.866, 7.119, 10.177], [4.398, 8.21, 1.824], [4.189, 7.248, 3.998], [7.151, 2.935, 1.373], [4.717, 3.457, 7.91], [1.209, 0.217, 10.683], [0.825, 6.451, 10.684], [2.817, 10.555, 1.813], [5.25, 10.146, 8.161], [9.8, 6.909, 4.179], [2.184, 5.422, 3.722], [7.377, 10.691, 1.76], [2.672, 5.044, 9.531], [2.78, 5.266, 1.24], [8.217, 8.579, 8.389], [0.341, 4.389, 2.046], [9.458, 0.807, 3.105], [7.185, 1.833, 3.447], [3.959, 9.395, 10.321], [6.128, 9.113, 5.825], [6.545, 5.052, 6.657], [8.902, 5.618, 1.449], [8.357, 6.322, 5.928], [7.573, 10.231, 4.356], [1.396, 2.504, 8.902], [5.962, 8.768, 3.452], [2.509, 3.058, 2.719], [4.863, 1.085, 1.577], [0.049, 4.783, 8.938], [8.187, 8.178, 1.624], [7.427, 2.414, 10.081], [10.576, 7.619, 1.352], [0.091, 3.382, 6.76], [4.475, 6.708, 10.64], [9.335, 3.288, 0.47], [3.603, 9.684, 6.217], [7.822, 6.231, 8.27], [7.255, 2.718, 7.434], [1.772, 2.839, 5.31], [5.404, 0.723, 5.951], [6.284, 8.792, 0.061], [1.657, 8.569, 0.456], [2.675, 10.486, 8.28], [2.238, 6.88, 5.76], [9.634, 2.398, 8.743], [1.759, 8.032, 3.383], [3.821, 1.487, 4.379], [10.568, 9.88, 4.548], [7.909, 0.39, 8.451], [0.689, 1.071, 6.582], [1.229, 1.01, 3.628], [0.271, 10.072, 2.076], [8.654, 9.95, 10.572], [5.386, 3.007, 5.444], [4.528, 3.888, 10.739], [10.461, 7.37, 6.431], [1.441, 6.955, 8.213], [1.404, 9.128, 6.82], [8.795, 3.563, 2.997], [10.265, 10.248, 8.355], [4.233, 1.179, 9.76]], "Si": [[1.445, 10.119, 0.941], [2.363, 2.098, 4.021], [10.867, 0.06, 3.41], [4.085, 10.589, 9.217], [4.759, 8.238, 0.255], [0.074, 3.267, 8.372], [8.799, 10.005, 8.947], [1.134, 7.484, 6.73], [5.917, 3.575, 6.916], [8.075, 1.994, 8.58], [9.669, 4.249, 1.79], [1.941, 4.546, 2.417], [7.892, 0.388, 3.18], [7.587, 9.428, 0.778], [2.57, 6.945, 4.156], [1.246, 5.796, 9.289], [5.141, 10.159, 6.55], [9.1, 7.082, 0.867], [3.722, 5.252, 10.818]]}}, "structure_relaxed_by_dft": {"cubic_cell_side_angstrom": 10.876, "positions_angstrom": {"B": [[7.538, 5.874, 6.935], [4.868, 1.757, 5.21], [3.856, 0.377, 1.683], [8.027, 2.882, 0.309], [0.881, 2.353, 6.201], [2.579, 9.751, 7.064], [7.664, 2.831, 2.689], [0.791, 7.544, 0.543], [6.55, 9.289, 4.538], [9.494, 6.815, 5.426], [8.294, 7.31, 8.897], [4.819, 8.02, 3.118]], "Mg": [[10.776, 8.244, 3.32], [0.901, 0.57, 8.84], [3.338, 2.976, 9.111], [10.672, 10.255, 6.413], [5.457, 2.236, 0.127]], "O": [[8.884, 7.141, 10.147], [4.391, 8.167, 1.82], [4.185, 7.218, 4.001], [7.123, 2.918, 1.375], [4.648, 3.406, 7.851], [1.232, 0.239, 10.674], [0.834, 6.433, 10.673], [2.824, 10.523, 1.83], [5.241, 10.122, 8.156], [9.743, 6.904, 4.143], [2.173, 5.414, 3.706], [7.35, 10.683, 1.758], [2.664, 5.035, 9.498], [2.791, 5.252, 1.226], [8.194, 8.572, 8.358], [0.346, 4.376, 2.028], [9.432, 0.816, 3.089], [7.159, 1.831, 3.465], [3.94, 9.377, 10.312], [6.132, 9.073, 5.827], [6.469, 5.069, 6.675], [8.877, 5.598, 1.414], [8.317, 6.282, 5.91], [7.57, 10.2, 4.353], [1.379, 2.503, 8.905], [5.951, 8.747, 3.446], [2.518, 3.05, 2.702], [4.874, 1.069, 1.584], [0.033, 4.781, 8.924], [8.175, 8.174, 1.62], [7.399, 2.387, 10.058], [10.56, 7.598, 1.368], [0.119, 3.375, 6.743], [4.48, 6.694, 10.594], [9.316, 3.254, 0.475], [3.604, 9.653, 6.206], [7.803, 6.223, 8.26], [7.212, 2.734, 7.409], [1.826, 2.822, 5.315], [5.404, 0.709, 5.928], [6.273, 8.781, 0.051], [1.662, 8.555, 0.463], [2.664, 10.456, 8.264], [2.231, 6.854, 5.758], [9.59, 2.411, 8.702], [1.759, 8.03, 3.39], [3.832, 1.453, 4.335], [10.543, 9.87, 4.546], [7.884, 0.392, 8.39], [0.734, 1.06, 6.594], [1.22, 1.03, 3.613], [0.272, 10.049, 2.077], [8.626, 9.963, 10.54], [5.377, 2.998, 5.402], [4.535, 3.879, 10.689], [10.424, 7.331, 6.401], [1.419, 6.957, 8.204], [1.388, 9.11, 6.795], [8.767, 3.563, 2.995], [10.252, 10.232, 8.347], [4.217, 1.176, 9.759]], "Si": [[1.454, 10.103, 0.95], [2.379, 2.091, 4.003], [10.838, 0.073, 3.404], [4.068, 10.565, 9.204], [4.752, 8.218, 0.252], [0.065, 3.266, 8.357], [8.775, 9.995, 8.916], [1.117, 7.467, 6.711], [5.867, 3.575, 6.886], [8.033, 1.997, 8.545], [9.648, 4.237, 1.783], [1.944, 4.537, 2.4], [7.87, 0.39, 3.182], [7.571, 9.423, 0.775], [2.568, 6.929, 4.155], [1.236, 5.789, 9.271], [5.146, 10.126, 6.543], [9.086, 7.074, 0.864], [3.726, 5.242, 10.775]]}}, "run_times": ["melt and quench on the learned potential PET-MAD-S 1.6 (with VASP's single points, to correct its pressure), 6 runs (97 to 102 atoms): 6,387 to 7,023 s each on 4 vCPUs (AMD EPYC).", "r²SCAN+rVV10 relaxation in VASP, 6 runs (97 to 102 atoms): 212 to 737 s each on 16 vCPUs (AMD EPYC, Intel Xeon).", "r²SCAN response to a field in VASP, 4 runs (97 to 102 atoms): 630 to 1,259 s each on 16 vCPUs (AMD EPYC, Intel Xeon).", "r²SCAN+rVV10 force constants in VASP, 4 runs (97 to 102 atoms): 405 to 992 s each on 16 vCPUs (AMD EPYC).", "r²SCAN+rVV10 elastic constants in VASP, 6 runs (97 to 102 atoms): 483 to 1,177 s each on 16 vCPUs (AMD EPYC, Intel Xeon).", "HSE06 levels in VASP, 4 runs (97 to 102 atoms): 94 to 163 s each on 16 vCPUs (AMD EPYC, Intel Xeon).", "r²SCAN optical spectrum in VASP, 4 runs (97 to 102 atoms): 259 to 690 s each on 16 vCPUs (AMD EPYC, Intel Xeon).", "r²SCAN response to a field in VASP (again, by damped steps, as the Born charges had missed their sum rule), 2 runs (97 to 102 atoms): 1,918 to 2,398 s each on 16 vCPUs (AMD EPYC)."]}